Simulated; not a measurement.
{"formula": "HfNi15Si4", "space_group": "P4/mmm", "property": "relaxed structure and formation energy", "method": {"name": "r²SCAN", "program": "dft", "known_error": "On alloys and other crystals with few anions or none in our tests, it missed measured formation enthalpies by 0.05 eV per atom and volumes by 1.5% on average. Its competing phases and elements may have used any of our builds. Put on one zero, their energies agreed within 0.13 meV per atom in nine of ten, but about one magnetic run in fifty ended in another state."}, "notes": ["A learned potential took the relaxation's first steps, and DFT finished it. No distortion of lower symmetry was looked for, except any that an order of spins or orbitals brings, so the crystal may be unstable against one.", "The values with spin–orbit coupling rest on a further run, with no atom moved. All the others leave it out.", "The hull is built from a list of measured and predicted phases of these elements, in the same method. Most of those were relaxed by a learned potential and then loosely by DFT, which in a few left the potential's cell as it was.", "In our tests the cohesive energies of 22 transition metals missed by 0.4 eV per atom on average, and a compound carries its elements' errors in proportion.", "The states at the Fermi level are averaged over about 0.1 eV.", "A label such as Ni1 counts that element's sites, in the structure's order.", "The formation energy is relative to hcp Hf, ferromagnetic fcc Ni and diamond Si.", "Our list of phases has no other structure of this formula, so none was compared."], "values": {"formation_energy_eV_per_atom": -0.43, "energy_above_hull_meV_per_atom": 19, "cohesive_energy_eV_per_atom": 5.17, "band_gap_eV": 0.0, "states_at_fermi_level_per_eV_per_atom": 0.46, "unenhanced_sommerfeld_coefficient_mJ_per_K2_per_mol_of_atoms": 1.09, "density_g_per_cm3": 8.97, "volume_Å3_per_atom": 10.84, "magnetic_order": "none", "formation_energy_with_spin_orbit_eV_per_atom": -0.431, "band_gap_with_spin_orbit_eV": 0.0, "states_at_fermi_level_with_spin_orbit_per_eV_per_atom": 0.46, "dimensions_of_bonding": 3, "is_polar": false, "nearest_neighbours_Å": {"Ni–Si": 2.43, "Ni–Ni": 2.44, "Hf–Ni": 2.49}, "neighbours": {"Hf": "12 Ni (4 at 2.49 and 8 at 2.62 Å) [cuboctahedron]", "Ni1": "4 Hf at 2.49 Å and 8 Ni at 2.62 Å [cuboctahedron]", "Ni2 and Ni6": "4 Si at 2.45 Å and 8 Ni at 2.44 to 2.49 Å [cuboctahedron]", "Ni3 and Ni4": "8 Ni at 2.44 to 2.45 Å and 4 Si at 2.49 Å [cuboctahedron]", "Ni5": "2 Si at 2.43 Å, 8 Ni (2 at 2.44, 4 at 2.49 and 2 at 2.62 Å) and 2 Hf at 2.62 Å [cuboctahedron]", "Si1 and Si2": "12 Ni at 2.43 to 2.49 Å [cuboctahedron]"}, "shortest_distances_of_other_pairs_Å": {"Si–Si": 3.39, "Hf–Hf": 3.53, "Hf–Si": 3.61}, "lowest_mixture_of_other_formulas": [{"formula": "Ni3Si", "space_group": "Pm-3m", "share_of_atoms": 0.8, "formation_energy_eV_per_atom": -0.437, "structure_is_from": "the Materials Project"}, {"formula": "HfNi3", "space_group": "R-3m", "share_of_atoms": 0.2, "formation_energy_eV_per_atom": -0.498, "structure_is_from": "the Materials Project"}], "energy_above_that_mixture_meV_per_atom": 19}, "structure": {"cell": {"a": 3.527, "c": 17.418}, "sites": [["Hf", "1a", 0, 0, 0], ["Ni", "1c", 0.5, 0.5, 0], ["Ni", "2e", 0, 0.5, 0.5], ["Ni", "2h", 0.5, 0.5, 0.208], ["Ni", "2h", 0.5, 0.5, 0.4024], ["Ni", "4i", 0, 0.5, 0.1111], ["Ni", "4i", 0, 0.5, 0.3048], ["Si", "2g", 0, 0, 0.2073], ["Si", "2g", 0, 0, 0.4026]], "relaxed_in": "r²SCAN", "before_relaxation": {"source": "a guess, made by putting other elements into a known structure and scaling its cell", "space_group": "P4/mmm", "cell": {"a": 3.521, "c": 17.451}, "sites": [["Hf", "1a", 0, 0, 0], ["Ni", "1c", 0.5, 0.5, 0], ["Ni", "2e", 0, 0.5, 0.5], ["Ni", "2h", 0.5, 0.5, 0.2052], ["Ni", "2h", 0.5, 0.5, 0.4013], ["Ni", "4i", 0, 0.5, 0.1067], ["Ni", "4i", 0, 0.5, 0.303], ["Si", "2g", 0, 0, 0.2048], ["Si", "2g", 0, 0, 0.4017]]}}, "notes_on_the_results": {"notes": ["Weak moments appear on a coarse mesh of k-points, but the finest leaves only a net 0.25 μB in its cell of 20 atoms, which counts as a trace."]}, "run_times": {"relaxation_and_ground_state": ["The learned potential PET-OMat, first guess at the structure, which DFT may not use (20 atoms): 7 s on 4 vCPUs (Intel Xeon).", "r²SCAN single point, 10 runs (20 atoms): from 10 s (144 k-points, light settings) to 81 s (144 k-points, spin-polarised, light settings) on 4 vCPUs (Intel Xeon), summing to 7.4 min.", "r²SCAN single point, 3 runs (20 atoms): from 12 s (1,014 k-points) to 30 s (1,014 k-points, spin-polarised) on 16 vCPUs (AMD EPYC), summing to 58 s.", "r²SCAN relaxation (20 atoms, 256 k-points, spin-polarised, 5 steps): 50 s on 16 vCPUs (Intel Xeon).", "r²SCAN single point with band energies (20 atoms, 256 k-points, bands at 130 k-points): 38 s on 16 vCPUs (Intel Xeon).", "r²SCAN single point with density of states (20 atoms, 98 k-points, 784-point k-mesh for the density of states): 20 s on 16 vCPUs (Intel Xeon).", "r²SCAN+SOC single point with density of states (20 atoms, 98 k-points, 784-point k-mesh for the density of states): 82 s on 16 vCPUs (Intel Xeon).", "Together these used 96 vCPU-minutes."]}}